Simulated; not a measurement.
{"property": "migration barrier of a dopant or an impurity", "host": "SiO2", "host_structure": "α-quartz", "guest": "Cr", "defect": "interstitial Cr", "charge": 2, "unpaired_electrons": 4, "choice_of_charge": "A rough first look in r²SCAN tried the charges +3, +2, +1 and 0. This one was taken as the lowest of those over part of the gap. It needn't be the stable one at a given Fermi level.", "definition": "The highest point of the lowest path that was found on which the guest can travel without end in at least one direction, counted from the defect's lowest form (a form is a relaxed local minimum), at a fixed charge and spin. As for diffusion in equilibrium, the path needn't pass through that form, though a guest that starts there has to get out of it first. The guest may take a host atom's site while that atom stays beside it (within 3.3 Å for the lowest form, unless the path has a lower one, and about 4.7 Å on the way, or 0.3 Å more in the larger cell). It leaves out the energy to form the defect, and any trapping at others.", "method": "Plane-wave PAW DFT in our DFT code, on the host's r²SCAN lattice, with the supercell fixed and all atoms free. Forms were relaxed from many starts and joined by climbing-image elastic bands, in r²SCAN at 420 eV, in 72 sites with one mean-value k-point. The search then went on from its low forms and hops in 243 sites with the Γ point. In all it took 92 relaxations and 45 bands in r²SCAN. r²SCAN's barrier is from single points on the deciding structures, at 520 eV with one mean-value k-point. HSE06's adds to each of those the change from r²SCAN to HSE06 in the 72-site cell, where both relaxed the forms and the bands. HSE06 had no search of its own. The number of unpaired electrons was held, and a path on which it changes could be lower. A charged cell has a uniform background, and no correction, which would nearly cancel in a barrier. There is no zero-point, thermal, spin–orbit or added dispersion term.", "known_errors": "Against measured barriers of interstitials, r²SCAN missed 13 in covalent semiconductors, mostly silicon, by 0.11 eV on average (at worst 0.75 too low); 5 of H, Li and He in TiO₂, SnO₂ and In₂O₃ by 0.42 eV on average (at worst 1.15 too low); and 10 loosely measured ones, most in nitrides, by 0.43 eV on average (at worst 1.15 too low). HSE06 did about as well. None was of a halogen or in HfO₂, ZrO₂ or Al₂O₃, and a measured barrier can include trapping or be along a harder direction. The search can miss a lower form or path. A second one, with other random starts and twice the effort, moved 3 of 97 barriers by over 0.1 eV. VASP, on the same structures, came within 0.02 eV of 18 r²SCAN barriers of closed-shell defects in hosts with a gap, on average, and 0.11 at worst.", "migration_barrier_eV": {"r2SCAN": 0.45, "HSE06": 0.44}, "r2SCAN_barrier_is_for_travel": "along [0 0 1]", "directions": {"about": "These are r²SCAN's as relaxed, and those by extent count from form A. Directions and planes are in the conventional cell, and stand for their equivalents, which together may span more dimensions than one path does. All but the lowest had a lighter search, and so are upper bounds.", "r2SCAN_barriers_by_extent_of_travel_eV": {"along [0 0 1]": 0.45, "in all three dimensions": 1.4}}, "path": {"about": "Structures and energies here are r²SCAN's as relaxed, before the final single points, and energies count from form A. A letter stands for all of a form's copies by symmetry, and a hop may be taken either way. Up to five of the lowest forms are listed, with those on the path. Other atoms than those named may lie well off their sites.", "forms": {"A": {"r2SCAN_energy_eV": 0.0, "is": "Cr between the sites. Nearest to the guest are 2 O at 1.99 Å and 4 O at 2.27 to 2.43 Å."}, "B": {"r2SCAN_energy_eV": 0.48, "is": "Cr between the sites. Nearest to the guest are 5 O at 1.96 to 2.37 Å."}, "C": {"r2SCAN_energy_eV": 1.23, "is": "Cr between the sites. Nearest to the guest are 4 O at 2.01 to 2.11 Å."}}, "hops": [{"hop": 1, "between": ["A", "A"], "largest_moves": "Cr by 1.9 Å", "r2SCAN_energies_along_it_eV": [0.0, 0.16, 0.45, 0.13, 0.0], "is_the_highest": true, "its_moments_or_occupations_change_on_the_way": true}], "a_sequence_of_hops_that_repeats": [1], "at_the_highest_saddle": "Nearest to the guest are 4 O at 2.01 to 2.08 Å."}, "r2SCAN_as_relaxed_by_sites_in_the_supercell_eV": {"72": 0.4, "243": 0.45, "72, for the larger cell's form and saddle": 0.4}, "structures": {"about": "The cells are the host's r²SCAN ones. The atoms are those within 4.5 Å of the guest, in Å from it, as r²SCAN relaxed them. The saddle needn't lie beside the lowest form.", "space_group": "P3_221 (154)", "conventional_cell_ang": [[4.921, 0.0, 0.0], [-2.46, 4.262, 0.0], [0.0, 0.0, 5.416]], "supercell_ang": [[-7.381, 12.785, 0.0], [-7.381, -12.785, 0.0], [0.0, 8.523, 16.249]], "lowest_form": ["Cr 0.00 0.00 0.00", "O 0.03 1.97 0.28", "O 0.03 -1.97 -0.28", "O 1.03 -0.98 1.76", "O 1.03 0.99 -1.76", "O -1.77 -0.69 -1.49", "O -1.78 0.70 1.50", "Si 1.13 -2.41 0.91", "Si 1.12 2.41 -0.91", "Si -1.48 -2.22 -0.98", "Si -1.48 2.22 0.98", "Si 2.03 -0.04 -2.65", "Si 2.03 0.04 2.65", "O 2.97 -0.67 -1.50", "O 2.97 0.67 1.50", "O -2.45 -2.63 0.21", "O -2.45 2.64 -0.21", "O 1.07 -1.16 -3.29", "O 2.56 -2.59 0.25", "O 2.55 2.59 -0.25", "O 1.07 1.16 3.29", "Si -2.78 -0.04 -2.66", "Si -2.78 0.04 2.67", "O 0.62 -3.68 1.69", "O 0.62 3.68 -1.68", "O -1.38 -3.24 -2.17", "O -1.38 3.25 2.18", "Si 3.56 -2.05 -0.92", "Si 3.56 2.06 0.92", "O -1.85 0.60 -3.80", "O -1.85 -0.60 3.81", "O -3.67 1.08 -1.94", "O -3.68 -1.08 1.95"], "highest_saddle": ["Cr 0.00 0.00 0.00", "O 0.13 1.76 0.96", "O 1.46 1.00 -0.96", "O -1.80 -0.89 -0.56", "O 0.13 -2.00 0.56", "Si 1.37 2.37 0.00", "Si -1.38 -2.40 0.00", "O -1.67 0.53 2.36", "O 1.30 -1.18 -2.36", "Si -1.30 2.01 1.82", "Si 2.39 -0.12 -1.82", "Si 1.23 -2.44 1.78", "Si -2.72 -0.16 -1.78", "O 1.22 -1.19 2.80", "O -1.64 0.46 -2.80", "O 3.30 -0.75 -0.68", "O -2.30 2.49 0.68", "O 2.72 2.58 0.78", "O 0.87 3.64 -0.78", "O -2.30 -2.82 1.22", "O -1.29 -3.40 -1.22", "O -3.58 0.98 -1.07", "O 2.65 -2.61 1.07", "O 3.11 0.52 2.39", "O -1.10 2.96 -2.39", "Si 2.19 -0.11 3.56", "Si -1.20 1.84 -3.56", "Si -3.75 2.17 0.03", "Si 3.75 -2.17 -0.03", "O -1.10 3.04 3.01", "O 3.18 0.57 -3.01", "Si -2.62 -0.09 3.56", "Si 1.23 -2.31 -3.56"]}, "warnings_in_any_run_including_those_set_aside": {"cutoff_below_recommended": "The cutoff of 420 eV is below the recommended 500 eV.", "changed_orbitals": "An atom's p, d or f electrons moved to other orbitals or atoms between two SCF runs.", "changed_spin": "The magnetic moment of an atom or the cell changed by 0.7 Bohr magnetons between two SCF runs.", "neb_electronic_states": "The barrier may be based on energies from two different electronic states.", "barrier_in_doubt": "The path is highest at an end point, so it has no barrier, to the accuracy of force_tolerance.", "neb_end_point": "The last end point is at least 0.497 eV higher than another geometry on the same side of the energy maximum, so the barrier from this end point is underestimated."}, "run_times": ["a first look at one charge, with several r²SCAN relaxations side by side, in our DFT code (73 atoms): 430 s on 16 vCPUs (AMD EPYC).", "a stretch of the search, which is many r²SCAN relaxations and elastic bands, in our DFT code, 2 runs (73 to 244 atoms): 4,940 to 6,028 s each on 16 vCPUs (AMD EPYC).", "r²SCAN single point, in our DFT code, 4 runs (73 atoms): 16 to 26 s each on 16 vCPUs (AMD EPYC).", "r²SCAN single point, at the higher cutoff and on the finer mesh, in our DFT code, 4 runs (244 atoms): 92 to 115 s each on 16 vCPUs (AMD EPYC).", "relaxations in r²SCAN and then in HSE06, in our DFT code (73 atoms): 150 s on 16 vCPUs (AMD EPYC).", "elastic bands in r²SCAN and then in HSE06, with their ends' relaxations, in our DFT code, 3 runs (73 atoms): 416 to 662 s each on 16 vCPUs (AMD EPYC).", "HSE06 single point, in our DFT code (73 atoms): 51 s on 16 vCPUs (AMD EPYC)."]}